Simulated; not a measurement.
{"formula": "Ta2Si", "space_group": "I4/mcm", "property": "surface energy and work function", "of": {"face": "(1 0 0)", "terminations": ["half a plane of Ta, with Si at 1.01 Å beneath it as cut", "half a plane of Ta, with Ta at 1.07 Å beneath it as cut"]}, "method": {"name": "r²SCAN on a slab", "program": "dft", "known_error": "In our r²SCAN tests, work functions were 0.2 eV too low on average and up to 0.7 (37 faces of 16 crystals), and five elements' mean surface energies within 21% of measurement; compounds' are untested."}, "notes": ["The surface stress is rough: in our test on one face of a metal, it went from 0.8 to 1.9 N/m with the mesh and the thickness.", "The cut leaves half of one plane on each side, and a face that ends in a whole plane can have very different values.", "The cut breaks 35.3 Ta–Ta (2.85 to 3.26 Å) and 25.7 Ta–Si (2.63 Å) bonds per nm², for the two new faces together.", "The slab's two sides differ, so its energy and stress are their means, and any pair of numbers is in the order of the terminations.", "The slab is bare and stoichiometric. A learned potential (PET-OMat) chose its cut and starting positions, from which r²SCAN relaxed it, with its middle held. A reconstruction may have been missed, and no other thickness was tried.", "The values leave out spin–orbit coupling."], "structure": {"cell": {"a": 6.169, "c": 5.048}, "sites": [["Ta", "8h", 0.1636, 0.6636, 0], ["Si", "4a", 0, 0, 0.25]], "relaxed_in": "r²SCAN", "starting_structure": "a calculated one from the Materials Project", "slab": {"atoms": 60, "thickness_A": 15.4, "surface_cell": {"a": 5.05, "b": 12.34, "gamma": 90.0}}}, "values": {"mean_surface_energy_J_per_m2": 3.23, "work_function_eV": [4.01, 4.08], "mean_tensile_surface_stress_averaged_over_directions_N_per_m": 2.2, "outer_atoms_move_out_from_slab_middle_A": [{"Ta": -0.44}, {"Ta": -0.24}]}, "ground_state": {"method": "r²SCAN", "program": "dft", "energy_above_hull_meV_per_atom": 0, "magnetic_order": "none"}, "notes_on_the_results": {"notes": ["Another cut of this face gives 3.15 J/m², as the mean of its two sides.", "Another cut of this face gives 3.12 J/m².", "The remaining notes are on the crystal's structure and ground state.", "Spin–orbit coupling takes the ground state's density of states at the Fermi level from 0.47 to 0.37 per eV per atom."]}, "run_times": {"this_property": ["The learned potential PET-OMat, first guess at the structure, which DFT may not use (6 atoms): 16 s on 4 vCPUs (AMD EPYC).", "The learned potential PET-OMat, screening and relaxations of candidate slabs, 4 runs (at most 112 atoms): from 25 s (1 face) to 1.7 min (13 faces) on 16 vCPUs, summing to 3.1 min.", "r²SCAN relaxation in a fixed cell, 5 runs (cell with vacuum): from 1.8 min (24 atoms, 64 k-points, 6 steps) to 9.8 min (60 atoms, 24 k-points, 7 steps) on 16 vCPUs, summing to 20 min.", "r²SCAN single point, 6 runs: from 23 s (24 atoms, 121 k-points, cell with vacuum) to 5.0 min (60 atoms, 55 k-points, cell with vacuum) on 16 vCPUs, summing to 9.7 min.", "r²SCAN single point, 3 runs (6 atoms): from 32 s (1,815 k-points) to 37 s (2,178 k-points) on 4 vCPUs (AMD EPYC), summing to 1.8 min.", "Together these used 9.0 vCPU-hours.", "These runs were for 5 cuts of its faces together."]}}